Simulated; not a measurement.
{"series": "Core levels after adsorption of NMe3 on bare oxides", "what_changes": "the oxide", "about": "These values are gathered from the members' own records, and the series may have further members that aren't given here. A pair of members is compared in the methods that have both. The methods disagree on it if two put it in opposite orders, each by more than any stated margin, and it's otherwise too close to tell if one is within that margin. Signs are counted likewise. A percentage is null where the mean size is within the margin. Agreement between methods doesn't show that they're right.", "quantities": [{"quantity": "N 1s binding energy from the clean face's vacuum level, in eV", "methods_and_checks": ["Plane-wave PAW DFT in VASP 6.6.1, as the difference of total energies with and without a core hole, corrected on a surface for the hole's periodic images. Each functional takes the same structure, which r²SCAN+rVV10 in our DFT code relaxed, mostly from a learned potential's proposal. Each element's binding energies are tied to one measured line, so the functionals' agreement on their size shows little, and it's their changes between members that test them. The runs have a frozen core, and on our test molecules r²SCAN's 2p shifts of Al, Si, P and S were on average 6 to 7% larger than all-electron PySCF's, by up to 0.6 eV, and some metals' were off by as large a share or more. A small shift whose initial- and final-state parts nearly cancel can be off by a larger one. A member with unlike atoms of an element gives the sort that its note names. Unless the quantity names an element, that atom can be of another element from one member to the next, as the one that binds comes first. Outside metals each face has its own zero, its vacuum level, so a change of binding energy between faces includes that of their potentials, and spectra wouldn't show it as it stands. Members can differ in their site and coverage, and their own records have the known errors."], "members": [{"member": "bare α-Al₂O₃(0001)", "note": "1s of N in NMe3, bonded to 3 C, and to Al of the surface", "r²SCAN": 406.02, "HSE06": 406.09, "PBEsol": 406.16}, {"member": "bare monoclinic ZrO₂(-111)", "note": "1s of N in NMe3, bonded to 3 C, and to Zr of the surface; its sort is unchecked against measurements", "r²SCAN": 405.35, "HSE06": 405.43, "PBEsol": 405.47}, {"member": "bare monoclinic HfO₂(-111)", "note": "1s of N in NMe3, bonded to 3 C, and to Hf of the surface; its sort is unchecked against measurements", "r²SCAN": 405.53, "HSE06": 405.59, "PBEsol": 405.64}], "agreement": {"margin": 0.1, "all methods": {"on_each_member's_sign": {"agree": 3, "disagree": 0}, "on_each_pair's_order": {"agree": 3, "disagree": 0}}, "HSE06 against r²SCAN": {"on_each_member's_sign": {"agree": 3, "disagree": 0}, "on_each_pair's_order": {"agree": 3, "disagree": 0}, "mean_difference": 0.07, "mean_absolute_difference_as_percent_of_the_mean_size": 0.0, "mean_absolute_difference_in_changes_between_members_as_percent_of_their_mean_size": 3.0}, "PBEsol against r²SCAN": {"on_each_member's_sign": {"agree": 3, "disagree": 0}, "on_each_pair's_order": {"agree": 3, "disagree": 0}, "mean_difference": 0.123, "mean_absolute_difference_as_percent_of_the_mean_size": 0.0, "mean_absolute_difference_in_changes_between_members_as_percent_of_their_mean_size": 4.5}}}, {"quantity": "shift from free NMe3's N bonded to 3 C, in eV", "methods_and_checks": ["Plane-wave PAW DFT in VASP 6.6.1, as the difference of total energies with and without a core hole, corrected on a surface for the hole's periodic images. Each functional takes the same structure, which r²SCAN+rVV10 in our DFT code relaxed, mostly from a learned potential's proposal. Each element's binding energies are tied to one measured line, so the functionals' agreement on their size shows little, and it's their changes between members that test them. The runs have a frozen core, and on our test molecules r²SCAN's 2p shifts of Al, Si, P and S were on average 6 to 7% larger than all-electron PySCF's, by up to 0.6 eV, and some metals' were off by as large a share or more. A small shift whose initial- and final-state parts nearly cancel can be off by a larger one. A member with unlike atoms of an element gives the sort that its note names. Unless the quantity names an element, that atom can be of another element from one member to the next, as the one that binds comes first. Outside metals each face has its own zero, its vacuum level, so a change of binding energy between faces includes that of their potentials, and spectra wouldn't show it as it stands. Members can differ in their site and coverage, and their own records have the known errors."], "members": [{"member": "bare α-Al₂O₃(0001)", "note": "1s of N in NMe3, bonded to 3 C, and to Al of the surface; counted from free NMe3's N bonded to 3 C", "r²SCAN": 1.27, "HSE06": 1.3, "PBEsol": 1.24}, {"member": "bare monoclinic ZrO₂(-111)", "note": "1s of N in NMe3, bonded to 3 C, and to Zr of the surface; counted from free NMe3's N bonded to 3 C; its sort is unchecked against measurements", "r²SCAN": 0.6, "HSE06": 0.65, "PBEsol": 0.55}, {"member": "bare monoclinic HfO₂(-111)", "note": "1s of N in NMe3, bonded to 3 C, and to Hf of the surface; counted from free NMe3's N bonded to 3 C; its sort is unchecked against measurements", "r²SCAN": 0.78, "HSE06": 0.81, "PBEsol": 0.73}], "agreement": {"margin": 0.1, "all methods": {"on_each_member's_sign": {"agree": 3, "disagree": 0}, "on_each_pair's_order": {"agree": 3, "disagree": 0}}, "HSE06 against r²SCAN": {"on_each_member's_sign": {"agree": 3, "disagree": 0}, "on_each_pair's_order": {"agree": 3, "disagree": 0}, "mean_difference": 0.0367, "mean_absolute_difference_as_percent_of_the_mean_size": 4.2, "mean_absolute_difference_in_changes_between_members_as_percent_of_their_mean_size": 3.0}, "PBEsol against r²SCAN": {"on_each_member's_sign": {"agree": 3, "disagree": 0}, "on_each_pair's_order": {"agree": 3, "disagree": 0}, "mean_difference": -0.0433, "mean_absolute_difference_as_percent_of_the_mean_size": 4.9, "mean_absolute_difference_in_changes_between_members_as_percent_of_their_mean_size": 3.0}}}, {"quantity": "C 1s binding energy from the clean face's vacuum level, in eV", "methods_and_checks": ["Plane-wave PAW DFT in VASP 6.6.1, as the difference of total energies with and without a core hole, corrected on a surface for the hole's periodic images. Each functional takes the same structure, which r²SCAN+rVV10 in our DFT code relaxed, mostly from a learned potential's proposal. Each element's binding energies are tied to one measured line, so the functionals' agreement on their size shows little, and it's their changes between members that test them. The runs have a frozen core, and on our test molecules r²SCAN's 2p shifts of Al, Si, P and S were on average 6 to 7% larger than all-electron PySCF's, by up to 0.6 eV, and some metals' were off by as large a share or more. A small shift whose initial- and final-state parts nearly cancel can be off by a larger one. A member with unlike atoms of an element gives the sort that its note names. Unless the quantity names an element, that atom can be of another element from one member to the next, as the one that binds comes first. Outside metals each face has its own zero, its vacuum level, so a change of binding energy between faces includes that of their potentials, and spectra wouldn't show it as it stands. Members can differ in their site and coverage, and their own records have the known errors."], "members": [{"member": "bare α-Al₂O₃(0001)", "note": "1s of C in NMe3, bonded to 3 H and N", "r²SCAN": 291.42, "HSE06": 291.45, "PBEsol": 291.38}, {"member": "bare monoclinic ZrO₂(-111)", "note": "1s of C in NMe3, bonded to 3 H and N; its sort is unchecked against measurements", "r²SCAN": 291.13, "HSE06": 291.18, "PBEsol": 291.07}, {"member": "bare monoclinic HfO₂(-111)", "note": "1s of C in NMe3, bonded to 3 H and N; its sort is unchecked against measurements", "r²SCAN": 291.26, "HSE06": 291.3, "PBEsol": 291.19}], "agreement": {"margin": 0.1, "all methods": {"on_each_member's_sign": {"agree": 3, "disagree": 0}, "on_each_pair's_order": {"agree": 3, "disagree": 0}}, "HSE06 against r²SCAN": {"on_each_member's_sign": {"agree": 3, "disagree": 0}, "on_each_pair's_order": {"agree": 3, "disagree": 0}, "mean_difference": 0.04, "mean_absolute_difference_as_percent_of_the_mean_size": 0.0, "mean_absolute_difference_in_changes_between_members_as_percent_of_their_mean_size": 6.9}, "PBEsol against r²SCAN": {"on_each_member's_sign": {"agree": 3, "disagree": 0}, "on_each_pair's_order": {"agree": 3, "disagree": 0}, "mean_difference": -0.0567, "mean_absolute_difference_as_percent_of_the_mean_size": 0.0, "mean_absolute_difference_in_changes_between_members_as_percent_of_their_mean_size": 10.3}}}, {"quantity": "shift from free NMe3's C bonded to 3 H and N, in eV", "methods_and_checks": ["Plane-wave PAW DFT in VASP 6.6.1, as the difference of total energies with and without a core hole, corrected on a surface for the hole's periodic images. Each functional takes the same structure, which r²SCAN+rVV10 in our DFT code relaxed, mostly from a learned potential's proposal. Each element's binding energies are tied to one measured line, so the functionals' agreement on their size shows little, and it's their changes between members that test them. The runs have a frozen core, and on our test molecules r²SCAN's 2p shifts of Al, Si, P and S were on average 6 to 7% larger than all-electron PySCF's, by up to 0.6 eV, and some metals' were off by as large a share or more. A small shift whose initial- and final-state parts nearly cancel can be off by a larger one. A member with unlike atoms of an element gives the sort that its note names. Unless the quantity names an element, that atom can be of another element from one member to the next, as the one that binds comes first. Outside metals each face has its own zero, its vacuum level, so a change of binding energy between faces includes that of their potentials, and spectra wouldn't show it as it stands. Members can differ in their site and coverage, and their own records have the known errors."], "members": [{"member": "bare α-Al₂O₃(0001)", "note": "1s of C in NMe3, bonded to 3 H and N; counted from free NMe3's C bonded to 3 H and N", "r²SCAN": 0.15, "HSE06": 0.16, "PBEsol": 0.1}, {"member": "bare monoclinic ZrO₂(-111)", "note": "1s of C in NMe3, bonded to 3 H and N; counted from free NMe3's C bonded to 3 H and N; its sort is unchecked against measurements", "r²SCAN": -0.14, "HSE06": -0.1, "PBEsol": -0.21}, {"member": "bare monoclinic HfO₂(-111)", "note": "1s of C in NMe3, bonded to 3 H and N; counted from free NMe3's C bonded to 3 H and N; its sort is unchecked against measurements", "r²SCAN": -0.01, "HSE06": 0.01, "PBEsol": -0.09}], "agreement": {"margin": 0.1, "all methods": {"on_each_member's_sign": {"agree": 0, "disagree": 0, "too_close_to_tell": 3}, "on_each_pair's_order": {"agree": 3, "disagree": 0}}, "HSE06 against r²SCAN": {"on_each_member's_sign": {"agree": 1, "disagree": 0, "too_close_to_tell": 2}, "on_each_pair's_order": {"agree": 3, "disagree": 0}, "mean_difference": 0.0233, "mean_absolute_difference_as_percent_of_the_mean_size": null, "mean_absolute_difference_in_changes_between_members_as_percent_of_their_mean_size": 10.3}, "PBEsol against r²SCAN": {"on_each_member's_sign": {"agree": 1, "disagree": 0, "too_close_to_tell": 2}, "on_each_pair's_order": {"agree": 3, "disagree": 0}, "mean_difference": -0.0667, "mean_absolute_difference_as_percent_of_the_mean_size": null, "mean_absolute_difference_in_changes_between_members_as_percent_of_their_mean_size": 10.3}}}, {"quantity": "shift from the substrate's own line, of a surface atom that the species has changed, in eV", "methods_and_checks": ["Plane-wave PAW DFT in VASP 6.6.1, as the difference of total energies with and without a core hole, corrected on a surface for the hole's periodic images. Each functional takes the same structure, which r²SCAN+rVV10 in our DFT code relaxed, mostly from a learned potential's proposal. Each element's binding energies are tied to one measured line, so the functionals' agreement on their size shows little, and it's their changes between members that test them. The runs have a frozen core, and on our test molecules r²SCAN's 2p shifts of Al, Si, P and S were on average 6 to 7% larger than all-electron PySCF's, by up to 0.6 eV, and some metals' were off by as large a share or more. A small shift whose initial- and final-state parts nearly cancel can be off by a larger one. A member with unlike atoms of an element gives the sort that its note names. Unless the quantity names an element, that atom can be of another element from one member to the next, as the one that binds comes first. Outside metals each face has its own zero, its vacuum level, so a change of binding energy between faces includes that of their potentials, and spectra wouldn't show it as it stands. Members can differ in their site and coverage, and their own records have the known errors."], "members": [{"member": "bare α-Al₂O₃(0001)", "note": "2p3/2 of surface Al bonded to 3 O, and to N of the species", "r²SCAN": -0.58, "HSE06": -0.52, "PBEsol": -0.45}, {"member": "bare monoclinic ZrO₂(-111)", "note": "3d5/2 of surface Zr bonded to 6 O, and to N of the species; its sort is unchecked against measurements", "r²SCAN": -0.01, "HSE06": 0.0, "PBEsol": -0.03}, {"member": "bare monoclinic HfO₂(-111)", "note": "4f7/2 of surface Hf bonded to 6 O, and to N of the species; its sort is unchecked against measurements", "r²SCAN": 0.06, "HSE06": 0.08, "PBEsol": 0.05}], "agreement": {"margin": 0.1, "all methods": {"on_each_member's_sign": {"agree": 1, "disagree": 0, "too_close_to_tell": 2}, "on_each_pair's_order": {"agree": 2, "disagree": 0, "too_close_to_tell": 1}}, "HSE06 against r²SCAN": {"on_each_member's_sign": {"agree": 1, "disagree": 0, "too_close_to_tell": 2}, "on_each_pair's_order": {"agree": 2, "disagree": 0, "too_close_to_tell": 1}, "mean_difference": 0.03, "mean_absolute_difference_as_percent_of_the_mean_size": 13.8, "mean_absolute_difference_in_changes_between_members_as_percent_of_their_mean_size": 7.8}, "PBEsol against r²SCAN": {"on_each_member's_sign": {"agree": 1, "disagree": 0, "too_close_to_tell": 2}, "on_each_pair's_order": {"agree": 2, "disagree": 0, "too_close_to_tell": 1}, "mean_difference": 0.0333, "mean_absolute_difference_as_percent_of_the_mean_size": 24.6, "mean_absolute_difference_in_changes_between_members_as_percent_of_their_mean_size": 23.4}}}]}